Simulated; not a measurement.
{"formula": "Ge2PoO6", "space_group": "P-31m", "property": "refractive index and optical absorption", "method": {"name": "r²SCAN by independent particles, moved to HSE06's gap, without excitons, local fields, phonons or spin–orbit coupling", "program": "dft", "known_error": "In our tests on 54 crystals with direct gaps over 1.2 eV, it missed the refractive index measured below the gap by 3% on average, while Abbe numbers were about a quarter too high, and absorption near the edge was often only half the measured."}, "notes": ["If p, d or f levels of Po form a band edge, spin–orbit coupling mixes them, which can shrink the spread between polarisations.", "The onsets share the error of HSE06's gap. We have no test against measurement on compounds of Po or At, and in our tests on 56 of Tl, Pb or Bi, HSE06 without spin–orbit coupling missed the measured gap by 0.5 eV on average, and was usually too wide.", "Coordinates of k are in the reciprocal axes of the conventional cell.", "The remaining notes are on the crystal's structure and ground state.", "Nearly all the compounds of Po from which the hull is built are copies of like elements' compounds, so a missing competing phase is likelier than usual.", "Without spin–orbit coupling, the gap in r²SCAN of a compound of Pb, Bi or Po can be far wider than the real one, as it is in PbTe and Bi₂Te₃.", "With spin–orbit coupling a gap in r²SCAN is usually too narrow, so it needn't be nearer the real one than the gap without."], "caution": "Some of these results are doubtful; see the notes after them.", "values": {"refractive_index_at_long_wavelengths": 2.21, "electronic_permittivity": 4.9, "refractive_index_at_589_nm": 2.29, "refractive_index_at_589_nm_by_polarisation": {"across c": 2.28, "along c": 2.31}, "birefringence_at_long_wavelengths": 0.023, "birefringence_at_589_nm": 0.026, "abbe_number": 22, "onset_of_direct_absorption_at_1_per_μm_eV": 4.16, "onset_above_band_gap_eV": 0.16, "onset_of_direct_absorption_at_10_per_μm_eV": 4.42, "direct_absorption_at_589_nm_per_μm": 0, "efficiency_of_an_ideal_solar_cell_0.5_μm_thick_by_direct_absorption_percent": 0.0}, "structure": {"cell": {"a": 4.97, "c": 4.761}, "sites": [["Ge", "2c", "1/3", "2/3", 0], ["Po", "1b", 0, 0, 0.5], ["O", "6k", 0.3679, 0, 0.2179]], "relaxed_in": "r²SCAN", "starting_structure": "a guess, made by putting other elements into another crystal's structure, with its cell estimated from like compounds, by learned potentials and a fit to DFT's volumes"}, "ground_state": {"method": "r²SCAN", "program": "dft", "energy_above_hull_meV_per_atom": 0, "magnetic_order": "none"}, "notes_on_the_results": {"notes": ["Every transition is moved up by 0.67 eV, which makes the least direct gap 4.16 eV, as in HSE06. The band gap in HSE06 is 4.00 eV, and without phonons nothing is absorbed between the two.", "The transition across r²SCAN's least direct gap, at a point near k = (0.64, −0.32, 0.19), is allowed: its Kane energy 2|p|²/m is 1.87 eV, as a mean over polarisations (2.8 across c and 0.00 along c). Another strong transition lies only 0.04 eV higher, and isn't counted.", "Some polarisation reaches 1 per μm at 4.16 eV, and at 4.41 eV all of them do, a spread of 0.25 eV. By axis, it is first reached at 4.16 eV across c and 4.41 eV along c.", "Up to 11 eV, the mean ε₂, smoothed by 0.1 eV, has peaks of 5.8 at 5.5 eV and 8.0 at 6.8 eV.", "Spin–orbit coupling, which is left out, narrows the least direct gap by 1.50 eV, and may move the onsets by as much. The Abbe number would be lower, with the edge so near to blue light. A solar cell's efficiency could be far from this one."]}, "run_times": {"this_property": ["HSE06 single point with band energies (9 atoms, 4×4×4 k-mesh, bands at 4 k-points): 21 s on 16 vCPUs (Intel Xeon).", "r²SCAN single point with independent-particle optics, 2 runs (9 atoms, 6×6×6 k-mesh): 12 s (1 k-point for the optics, 14 empty bands) and 7.2 min (25 empty bands, k·p interpolation between the k-points) on 4 vCPUs (Intel Xeon).", "Together these used 35 vCPU-minutes."]}}